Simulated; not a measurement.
{"formula": "CoFePaO6", "space_group": "P4_2nm", "property": "a calculation that gave no result", "of": {"calculation": "a fit to the energies of spin orders", "settings": {"transition": "Curie"}}, "method": {"name": "a fit to the energies of spin orders, for the crystal as relaxed in r²SCAN+U (U = 2.3 eV on Co and 2.5 eV on Fe)", "program": "The DFT code for the ground state"}, "notes": ["The remaining notes are on the crystal's structure and ground state.", "Few compounds of Pa have been made, so a missing competing phase is likelier than usual.", "In our tests on oxides, the gap in r²SCAN with a U missed measured ones by 0.5 eV on average, and was about as often too wide as too narrow.", "r²SCAN+U can choose the wrong magnetic order, or give one to a crystal that really has none."], "structure": {"cell": {"a": 4.7, "c": 9.365}, "sites": [["Co", "2a", 0, 0, 0], ["Fe", "2a", 0, 0, 0.3336], ["Pa", "2a", 0, 0, 0.6678], ["O", "4c", 0.1763, 0.1763, 0.1593], ["O", "4c", 0.1977, 0.1977, 0.8501], ["O", "4c", 0.2125, 0.2125, 0.492]], "relaxed_in": "r²SCAN+U (U = 2.3 eV on Co and 2.5 eV on Fe)", "starting_structure": "a calculated one from the Alexandria database"}, "ground_state": {"method": "r²SCAN+U", "program": "dft", "energy_above_hull_meV_per_atom": 171, "magnetic_order": "ferromagnetic"}, "notes_on_the_results": {"notes": ["The calculation in r²SCAN+U (U = 2.3 eV on Co and 2.5 eV on Fe) gave no ordering temperature. The couplings were to be fitted to the energies of collinear orders. 12 runs were made, in cells of up to 36 atoms, of which 4 are left out, for moments that changed their sizes or directions. The k-meshes have 75 to 100 points. That leaves too few to fix the couplings, so there are no values. Spins that turn over or change size with their order don't follow a Heisenberg model."]}, "run_times": {"this_calculation": ["r²SCAN+U single point, 4 runs (18 atoms, 100 k-points, spin-polarised): 74 s to 2.0 min each on 4 vCPUs (Intel Xeon), summing to 6.8 min.", "r²SCAN+U single point, 8 runs (36 atoms, 75 k-points, spin-polarised): 52 s to 2.7 min each on 16 vCPUs (Intel Xeon), summing to 13 min.", "Together these used 3.9 vCPU-hours."]}}